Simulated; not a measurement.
{"formula": "ScRhAuZn", "space_group": "F-43m", "property": "plasma frequency and Fermi velocity", "method": {"name": "r²SCAN", "program": "The DFT code and BoltzTraP2 26.3.1", "known_error": "In our tests on 28 metals, its plasma frequencies missed the measured ones by 13% in the median and were mostly too high, most of all in the magnets Fe and FeSn, at 1.7 and 2.6 times the measured."}, "notes": ["BoltzTraP2 interpolated the bands from 120 irreducible k-points. The sums over the Fermi surface are at 300 K, without spin–orbit coupling. The plasma frequency is Drude's, unscreened. All electrons are taken to have one mean free path λ, which isn't calculated. Correlations that make electrons heavier are left out."], "values": {"plasma_frequency_eV": 6.52, "rms_fermi_velocity_1e5_m_per_s": 6.94, "resistivity_times_mean_free_path_1e-16_ohm_m2": 8.23}, "structure": {"cell": {"a": 6.351}, "sites": [["Sc", "4a", 0, 0, 0], ["Rh", "4c", 0.25, 0.25, 0.25], ["Au", "4d", 0.75, 0.75, 0.75], ["Zn", "4b", 0.5, 0.5, 0.5]], "relaxed_in": "r²SCAN", "starting_structure": "a calculated one from the Alexandria database"}, "ground_state": {"method": "r²SCAN", "program": "dft", "energy_above_hull_meV_per_atom": 116, "magnetic_order": "none"}, "notes_on_the_results": {"notes": ["On their own k-mesh, these sums have 0.54 states per eV and atom at the Fermi level."]}, "run_times": {"this_property": ["r²SCAN single point with band energies, 3 runs (4 atoms, 9×9×9 k-mesh): from 8 s (bands at 120 k-points) to 23 s (bands at 320 k-points) on 4 vCPUs (Intel Xeon), summing to 41 s.", "BoltzTraP2, band interpolation and Boltzmann transport, 2 runs (4 atoms, 3 bands): 10 s (56 irreducible k-points) and 10 s (120 irreducible k-points) on 4 vCPUs (AMD EPYC).", "Together these used 4.1 vCPU-minutes."]}}